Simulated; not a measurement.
{"formula": "MgSc2V2O8", "space_group": "C2", "property": "refractive index and optical absorption", "method": {"name": "r²SCAN+U by independent particles, moved to HSE06's gap, without excitons, local fields, phonons or spin–orbit coupling", "program": "dft", "known_error": "We have no test on magnets, and in our tests on 54 other crystals with direct gaps over 1.2 eV, it missed the refractive index measured below the gap by 3% on average."}, "notes": ["The onsets share the error of HSE06's gap. In our tests on seven magnetic oxides of Ti or V, HSE06's gap was 0.9 to 2.2 eV wider than the measured one.", "Coordinates of k are in the reciprocal axes of the conventional cell.", "The remaining notes are on the crystal's structure and ground state.", "r²SCAN+U can choose the wrong magnetic order, or give one to a crystal that really has none.", "A U can give moments to a compound with one d electron that really has none, as it does the metal SrVO₃, and VO₂, whose ions really pair."], "caution": "Some of these results are doubtful; see the notes after them.", "values": {"refractive_index_at_long_wavelengths": 1.98, "electronic_permittivity": 3.92, "refractive_index_at_589_nm": 2.04, "refractive_index_at_589_nm_by_polarisation": {"along b": 1.97, "at 58° from c": 2.06, "at 19° from a": 2.09}, "birefringence_at_long_wavelengths": 0.114, "birefringence_at_589_nm": 0.123, "abbe_number": 19, "onset_of_direct_absorption_at_1_per_μm_eV": 2.94, "onset_above_band_gap_eV": 0.17, "onset_of_direct_absorption_at_10_per_μm_eV": 5.01, "direct_absorption_at_589_nm_per_μm": 0, "efficiency_of_an_ideal_solar_cell_0.5_μm_thick_by_direct_absorption_percent": 4.7}, "structure": {"cell": {"a": 6.121, "b": 14.145, "c": 4.856, "beta": 128.62}, "sites": [["Mg", "2a", 0, 0, 0], ["Sc", "2a", 0, 0.3222, 0], ["Sc", "2b", 0, 0.6629, 0.5], ["V", "2a", 0, 0.8046, 0], ["V", "2b", 0, 0.1639, 0.5], ["O", "4c", 0.1892, 0.0812, 0.4232], ["O", "4c", 0.2207, 0.8966, 0.007], ["O", "4c", 0.2389, 0.2033, 0.976], ["O", "4c", 0.2377, 0.7715, 0.4794]], "relaxed_in": "r²SCAN+U (U = 1 eV on V)", "starting_structure": "a calculated one from the Materials Project"}, "ground_state": {"method": "r²SCAN+U", "program": "dft", "energy_above_hull_meV_per_atom": 83, "magnetic_order": "ferromagnetic", "kind_of_order_is_decided_in_this_method": false}, "notes_on_the_results": {"notes": ["Every transition is moved up by 1.65 eV, which makes the least direct gap 2.91 eV, as in HSE06. The band gap in HSE06 is 2.78 eV, and without phonons nothing is absorbed between the two.", "The transition across r²SCAN+U's least direct gap, at a point near k = (0.44, 0, −0.04), is forbidden or nearly so: its Kane energy 2|p|²/m is under 0.01 eV. No transition at that point up to 3.0 eV higher has a mean Kane energy of 1 eV.", "The polarisations' onsets lie close together: their spread, from where one reaches 1 per μm to where all do, is 0.03 eV.", "Up to 10 eV, the mean ε₂, smoothed by 0.1 eV, has peaks of 0.63 at 3.3 eV, 3.5 at 6.3 eV and 5.5 at 8.8 eV.", "Sunlight (AM1.5G) offers 3.3 mA/cm² above the band gap of 2.78 eV, of which a film 500 nm thick on a mirror, with no reflection at its front, absorbs 2.1 by direct transitions. With only the radiative loss of a perfect absorber with that gap, a film's efficiency would be 4.7%. That is as uncertain as the absorption near the edge.", "The shift exceeds the gap that it corrects, so the strength of the absorption near the edge is uncertain. Where that absorption is strong, the index is uncertain too, even at long wavelengths. In a magnet one shift for all transitions is crude, and those within an ion's own shell, which colour many such crystals, are missing.", "The remaining notes are on the crystal's structure and ground state.", "Learned potentials relaxed some other structures of this formula and put them higher, and DFT didn't calculate them, so one may still be lower.", "The magnetic order is undecided, since the lowest states are too close to rank with confidence."]}, "run_times": {"this_property": ["HSE06 single point with band energies (13 atoms, 48 k-points, bands at 6 k-points, spin-polarised): 50 s on 16 vCPUs (AMD EPYC).", "r²SCAN+U single point with independent-particle optics (13 atoms, 384 k-points, 111 bands, k·p interpolation between the k-points, spin-polarised): 79 s on 16 vCPUs (AMD EPYC).", "r²SCAN+U single point with independent-particle optics (13 atoms, 384 k-points, 1 k-point for the optics, 37 empty bands, spin-polarised): 71 s on 16 vCPUs (AMD EPYC).", "Together these used 53 vCPU-minutes."]}}